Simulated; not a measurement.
{"formula": "WRhPt", "space_group": "Imm2", "property": "Bader charges", "method": {"name": "r²SCAN, with Bader's analysis of the density", "program": "our DFT code", "known_error": "In our tests on over 100 crystals, our DFT code's and VASP's mean charges of an element differed by 0.01 e in the median, and by about 0.3 e at most, in perchlorates, where our DFT code's match a calculation with all the electrons."}, "notes": ["A Bader charge is not an oxidation state: in a salt it's usually smaller, and in an alloy it also counts how the atoms share the space.", "Our own script averages the atoms' charges, and gives any maximum of the density on a bond between two like atoms of a non-metal or metalloid to those atoms.", "Electrons between the atoms, as in an electride, count as an atom's unless the density has a maximum there.", "The values leave out spin–orbit coupling."], "structure": {"cell": {"a": 2.744, "b": 3.874, "c": 8.316}, "sites": [["W", "2a", 0, 0, 0], ["Rh", "2a", 0, 0, 0.3414], ["Pt", "2a", 0, 0, 0.6686]], "relaxed_in": "r²SCAN", "starting_structure": "a calculated one from the Alexandria database"}, "values": {"mean_charges_e": {"W": 1.06, "Rh": -0.36, "Pt": -0.71}, "mean_basin_volumes_Å3": {"W": 13.2, "Rh": 14.5, "Pt": 16.6}}, "ground_state": {"method": "r²SCAN", "program": "our DFT code", "energy_above_hull_meV_per_atom": 0, "magnetic_order": "none"}, "run_times": {"this_property": ["Our DFT code, r²SCAN single point with Bader charges (3 atoms, 4,608 k-points): 22 s on 4 vCPUs (AMD EPYC)."]}}